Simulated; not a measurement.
{"formula": "YAg3Cl6", "space_group": "R-3", "property": "effective masses", "method": {"name": "r²SCAN+rVV10 without spin–orbit coupling or phonons, as the bare bands' conductivity masses, averaged over each edge's carriers at 300 K", "program": "The DFT code and BoltzTraP2 26.3.1", "known_error": "We have no test on bands as narrow as its holes', whose masses depend strongly on the functional, and whose real carriers often hop as small polarons, while in our tests the electrons' masses of 12 semiconductors were 8% off HSE06's."}, "notes": ["A carrier's mass is the harmonic mean over directions.", "The distance to the next band is the least at one k-point, among the states within 0.1 eV of the edge.", "Spin–orbit coupling splits a degenerate valence top, and can make the holes' density-of-states mass lighter.", "Coordinates of k are in the reciprocal axes of the conventional cell.", "The remaining notes are on the crystal's structure and ground state.", "r²SCAN+rVV10 puts Cu's and Ag's filled d levels too high, so such a compound's gap is typically 1 to 2 eV too narrow, and can close."], "structure": {"cell": {"a": 6.8, "c": 18.426}, "sites": [["Ag", "3a", 0, 0, 0], ["Ag", "6c", 0, 0, 0.3062], ["Y", "3b", 0, 0, 0.5], ["Cl", "18f", 0.0116, 0.3619, 0.2508]], "relaxed_in": "r²SCAN+rVV10", "starting_structure": "a calculated one from the Materials Project"}, "values": {"electron_mass_mₑ": 0.39, "electron_masses_by_direction_mₑ": {"in the ab plane": 0.39, "along c": 0.4}, "electron_density_of_states_mass_mₑ": 0.39, "effective_density_of_conduction_states_at_300_K_per_cm3": 6e+18, "conduction_bottom_at": "Γ", "distance_to_the_next_conduction_band_eV": 1.02, "hole_mass_mₑ": 3.7, "hole_masses_by_direction_mₑ": {"in the ab plane": 3.0, "along c": 6.4}, "hole_density_of_states_mass_mₑ": 13, "effective_density_of_valence_states_at_300_K_per_cm3": 1.2e+21, "valence_top_at": "zone-boundary point k = (0, 0, 1.5)", "distance_to_the_next_valence_band_eV": 0.0}, "ground_state": {"method": "r²SCAN+rVV10", "program": "dft", "energy_above_hull_meV_per_atom": 28, "magnetic_order": "none"}, "notes_on_the_results": {"notes": ["Two bands meet at the valence top, to within 5 meV."]}, "run_times": {"this_property": ["r²SCAN+rVV10 single point with band energies, 2 runs (10 atoms, 50 k-points): 16 s (bands at 40 k-points) and 21 s (bands at 46 k-points) on 4 vCPUs (Intel Xeon).", "r²SCAN+rVV10 single point with band energies, 4 runs (10 atoms, 50 k-points): from 8 s (bands at 287 k-points) to 17 s (bands at 320 k-points) on 16 vCPUs (Intel Xeon), summing to 51 s.", "BoltzTraP2, band interpolation and Boltzmann transport (10 atoms, 7 bands, 606 irreducible k-points): 25 s on 4 vCPUs (AMD EPYC).", "Together these used 18 vCPU-minutes."]}}